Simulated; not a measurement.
{"formula": "In(TeO3)F", "space_group": "P2_1/c", "property": "band gap under pressure", "method": {"name": "r²SCAN+rVV10, from cells of slightly less and more volume with the shape and atoms relaxed, at 0 K", "program": "dft", "known_error": "In our tests of r²SCAN on nine mostly stiff crystals without moments, the gap's dE/d ln V was on average 1.0 eV from the measured one and its dE/dP 7 meV per GPa, though a soft crystal's error per GPa can be many times that."}, "notes": ["Its molecules, chains or layers are only weakly bound to one another, so the modulus, and any slope per GPa, is rough.", "The slopes leave out spin–orbit coupling, which can change them.", "The remaining notes are on the crystal's structure and ground state.", "The gap in r²SCAN+rVV10 is typically 20 to 30% too narrow, by our tests."], "caution": "Some of these results are doubtful; see the notes after them.", "values": {"gap_slope_with_pressure_meV_per_GPa": null, "gap_slope_with_log_volume_eV": null, "least_direct_gap_slope_with_log_volume_eV": 0.43, "hydrostatic_bulk_modulus_GPa": 31.7}, "structure": {"cell": {"a": 8.135, "b": 5.359, "c": 7.87, "beta": 88.37}, "sites": [["In", "4e", 0.1379, 0.2276, 0.3238], ["Te", "4e", 0.2974, 0.706, 0.1359], ["O", "4e", 0.0988, 0.5994, 0.668], ["O", "4e", 0.161, 0.0766, 0.5695], ["O", "4e", 0.2707, 0.5656, 0.3576], ["F", "4e", 0.3777, 0.051, 0.2781]], "relaxed_in": "r²SCAN+rVV10", "starting_structure": "a measured one from the Crystallography Open Database"}, "ground_state": {"method": "r²SCAN+rVV10", "program": "dft", "energy_above_hull_meV_per_atom": 0, "band_gap_eV": 3.98, "band_gap_with_spin_orbit_eV": 3.95, "magnetic_order": "none"}, "notes_on_the_results": {"notes": ["With 2% less and more volume (steps of 0.02 in ln V), and the shape and atoms relaxed, the pressure changes by +0.57 and −0.70 GPa, which is a bulk modulus of 31.7 GPa. Each 1% of volume changes a by 0.28%, b by 0.34% and c by 0.35%, and the angles too.", "The r²SCAN+rVV10 gap changes by +1 meV when squeezed and by −12 meV when stretched. Those make no single slope, as the top of the valence bands moves to another k-point when squeezed. The squeezed side alone gives a dE/d ln V of −0.05 eV and the stretched side −0.60, and neither counts as a result.", "The least direct gap changes by −10 meV when squeezed and by +7 meV when stretched, so its dE/d ln V is 0.43 eV and its dE/dP is −13.5 meV per GPa.", "A slope of under 1 eV in the volume is within the method's error, so even its sign is unsure."]}, "run_times": {"this_property": ["r²SCAN+rVV10 relaxation in a fixed cell, 9 runs (24 atoms, 120 k-points): from 14 s (1 step) to 48 s (7 steps) on 16 vCPUs (AMD EPYC), summing to 5.5 min.", "r²SCAN+rVV10 single point with band energies, 3 runs (24 atoms): from 8 s (24 k-points, bands at 59 k-points) to 12 s (32 k-points, bands at 60 k-points) on 16 vCPUs (AMD EPYC), summing to 31 s.", "Together these used 97 vCPU-minutes."]}}